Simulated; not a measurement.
{"material": "amorphous Al₄₃Y₃₈Hf₁₉ oxide", "family": "amorphous high-κ oxides", "design": {"base": "Al", "second": "Hf", "second_percent": 19, "third": "Y", "third_percent": 38, "fourth": null, "fourth_percent": 0, "nitrogen": 0}, "nominal_atomic_percent": {"Al": 16.57, "Hf": 7.32, "O": 61.46, "Y": 14.64}, "method": "The learned potential PET-MAD-S 1.6 cooled 6 melts of about 100 atoms (starting temperature 3300 to 4300 K) at 73 to 96 K/ps, with its pressure corrected to DFT's, to 45% of their starting temperature, and then to 300 K in a few ps. r²SCAN+rVV10 then relaxed each glass's atoms and volume at 0 K. Springs kept the hot anions from pairing. So fast a quench leaves more disorder than a real glass has, and the composition may really crystallise or unmix. VASP then calculated the cells in r²SCAN+rVV10 at one k-point, without spin. A cell counts as relaxed if no force is over 0.15 eV/Å. A learned potential proposes how the ions follow a strain or a field, and directions in which it slides are pinned. That can leave one cell's modulus a fifth too high. The moduli are Voigt's averages, an upper bound. Neighbours are counted within 1.32 times the cation's usual distance to its three nearest anions, and their means are over the cations. The mean bond length averages each kind of bond's median. The formation energy is from the elements' crystals and molecules, whose runs had their own cutoff and k-meshes, with no correction. The electrons' responses are plain r²SCAN's. The spectrum is of independent electrons on a finer mesh, with the empty bands raised by HSE06's shift. Tauc's line is fitted where α is 30,000 to 200,000 per cm, and no gap is given where it ends well below the cells' lowest transitions. The index is at 633 nm, from ε∞ in a finite field, with that spectrum's dispersion.", "check_against_measurements": {"summary": "Against measurements on dense films and bulk glasses of oxides and oxynitrides, this method's mean error, and its root-mean-square error in a change, were: density 1% low and 5% (45 cases); Young's modulus 18% low and 21% (29 cases); index 1% high and 3% (34 cases); dielectric constant κ 3% low and 37% (76 cases); Tauc gap 13% low and 23% (31 cases, and 1 with no value). Over amorphous materials of all sorts, they were 1% high and 2% for 50 bond lengths, and 1% high and 13% for 53 coordination numbers. No formation energy or thermal conductivity was compared.", "properties": {"density": {"bar": "met", "least_change_taken_as_resolved": "12%"}, "Young's modulus": {"bar": "missed, with an error in a change of 21% (23% among films), against a bar of 11% and 64% for predicting no change", "least_change_taken_as_resolved": "26%"}, "refractive index": {"bar": "missed, with an error in a change of 4.1% among films, against a bar of 3.5% and 19% for predicting no change", "least_change_taken_as_resolved": "7%"}, "dielectric constant κ": {"bar": "missed, with an error in a change of 37% (45% among films), against a bar of 15% and 90% for predicting no change", "least_change_taken_as_resolved": "57%"}, "Tauc gap": {"bar": "missed, with an error in a change of 23%, against a bar of 9% and 39% for predicting no change", "least_change_taken_as_resolved": "26%"}, "mean bond length": {"bar": "missed, with an error in a change of 2.7% among films, against a bar of 2% and 22% for predicting no change", "least_change_taken_as_resolved": "4%"}, "mean coordination number": {"bar": "missed, with an error in a change of 13% (15% among films), against a bar of 10% and 69% for predicting no change", "least_change_taken_as_resolved": "17%"}}}, "density_g_per_cm3": {"mean": 5.32, "standard_error": 0.08, "cells": 6}, "youngs_modulus_gpa": {"mean": 125.582, "standard_error": 4.333, "cells": 6}, "refractive_index": {"mean": 1.877, "standard_error": 0.014, "cells": 4}, "static_dielectric_constant": {"mean": 13.887, "standard_error": 0.775, "cells": 4}, "tauc_gap_ev": {"mean": 5.806, "standard_error": 0.038, "cells": 4}, "mean_coordination": {"mean": 5.547, "standard_error": 0.063, "cells": 6}, "mean_bond_length_angstrom": {"mean": 2.084, "standard_error": 0.008, "cells": 6}, "formation_energy_ev_per_atom": {"mean": -3.582, "standard_error": 0.008, "cells": 6}, "reuss_lower_bound_on_youngs_modulus_gpa": 114.931, "neighbours": {"Al": {"O": {"number": 4.46, "median_distance_angstrom": 1.788}}, "Hf": {"O": {"number": 6.045, "median_distance_angstrom": 2.089}}, "O": {"Al": {"number": 1.205, "median_distance_angstrom": 1.788}, "Hf": {"number": 0.719, "median_distance_angstrom": 2.089}, "Y": {"number": 1.554, "median_distance_angstrom": 2.31}}, "Y": {"O": {"number": 6.534, "median_distance_angstrom": 2.31}}}, "spectrum": {"note": "Near and below the gap it includes the defect states that so fast a quench leaves.", "photon_energy_ev": [4.8, 5.3, 5.8, 6.3, 6.8, 7.3, 7.8, 8.3, 8.8], "epsilon_2": [0.0, 0.003, 0.041, 0.236, 0.743, 1.675, 2.65, 3.511, 3.97]}, "notes_on_the_results": {"remarks": ["HSE06's highest filled and lowest empty levels at Γ, which may be a defect's, lie 5.28, 5.63, 5.20, 5.34 eV apart in the cells. It puts the six levels on each side of the gap 1.12 eV further apart, on average, than r²SCAN does.", "Tauc's line is fitted to the cells' mean r²SCAN spectrum of independent electrons, raised by that much, where α is 30,000 to 200,000 cm⁻¹. α first reaches 10,000 cm⁻¹ at 5.95 eV and 100,000 cm⁻¹ at 6.80 eV.", "The cells' own indices are 1.841, 1.904, 1.870, 1.893, and those cells' mean density is 5.295 g/cm³."]}, "run_times": ["melt and quench on the learned potential PET-MAD-S 1.6 (with VASP's single points, to correct its pressure), 6 runs (99 to 101 atoms): 4,429 to 6,813 s each on 4 vCPUs (AMD EPYC, Intel Xeon).", "r²SCAN+rVV10 relaxation in VASP, 6 runs (99 to 101 atoms): 278 to 939 s each on 16 vCPUs (AMD EPYC, Intel Xeon).", "r²SCAN response to a field in VASP, 4 runs (99 to 101 atoms): 1,151 to 2,431 s each on 16 vCPUs (AMD EPYC).", "r²SCAN+rVV10 force constants in VASP, 4 runs (99 to 101 atoms): 497 to 940 s each on 16 vCPUs (AMD EPYC).", "r²SCAN+rVV10 elastic constants in VASP, 6 runs (99 to 101 atoms): 804 to 1,271 s each on 16 vCPUs (AMD EPYC, Intel Xeon).", "HSE06 levels in VASP, 4 runs (99 to 101 atoms): 166 to 231 s each on 16 vCPUs (AMD EPYC, Intel Xeon).", "r²SCAN optical spectrum in VASP, 4 runs (99 to 101 atoms): 773 to 1,086 s each on 16 vCPUs (AMD EPYC)."]}